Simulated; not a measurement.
{"formula": "SrCa2Bi2", "space_group": "P-3m1", "property": "electronic permittivity and Born charges", "method": {"name": "HSE06 perturbation theory, with the ions held, on the structure from r²SCAN+rVV10", "program": "dft", "known_error": "In our tests of HSE06 on 19 crystals without moments, the electronic permittivity was typically 2% from the measured one, and at worst 35% too low."}, "notes": ["The indices and the reflectance, at normal incidence, hold well below the gap and above the vibrations, and the polarisability is by Clausius and Mossotti's relation. A single permittivity is a mean over directions, and the single index and the reflectance follow from the mean electronic permittivity. The principal indices are listed lowest first, and the birefringence is their spread.", "Tensors have x along a and y in the plane of a and b, and a Born tensor is that of the atom at its site's listed position, with a row for each direction of the field.", "The structure's stability wasn't tested in HSE06.", "The values leave out spin–orbit coupling.", "The remaining notes are on the crystal's structure and ground state.", "Without spin–orbit coupling, the gap in r²SCAN+rVV10 of a compound of Pb, Bi or Po can be far wider than the real one, as it is in PbTe and Bi₂Te₃.", "With spin–orbit coupling a gap in r²SCAN+rVV10 is usually too narrow, so it needn't be nearer the real one than the gap without."], "caution": "Some of these results are doubtful; see the notes after them.", "structure": {"cell": {"a": 5.196, "c": 8.036}, "sites": [["Sr", "1a", 0, 0, 0], ["Ca", "2d", "1/3", "2/3", 0.3542], ["Bi", "2d", "1/3", "2/3", 0.765]], "relaxed_in": "r²SCAN+rVV10", "starting_structure": "a calculated one from the Alexandria database"}, "values": {"electronic_permittivity": 8.05, "refractive_index": 2.84, "principal_refractive_indices": [2.789, 2.789, 2.93], "birefringence": 0.141, "reflectance_below_the_gap": 0.229, "electronic_polarisability_Å3_per_formula_unit": 31.5, "electronic_permittivity_tensor": [[7.78, 0, 0], [0, 7.78, 0], [0, 0, 8.58]], "born_charges_e": [{"site": "Sr", "mean": 2.28, "tensor": [[2.43, 0, 0], [0, 2.43, 0], [0, 0, 1.96]]}, {"site": "Ca", "mean": 1.74, "tensor": [[1.66, 0, 0], [0, 1.66, 0], [0, 0, 1.89]]}, {"site": "Bi", "mean": -2.88, "tensor": [[-2.88, 0, 0], [0, -2.88, 0], [0, 0, -2.87]]}]}, "ground_state": {"method": "r²SCAN+rVV10", "program": "dft", "energy_above_hull_meV_per_atom": 0, "magnetic_order": "none"}, "notes_on_the_results": {"notes": ["Where the gap without exact exchange is narrow or closed, as it is here, HSE06's electronic permittivity can be far off."]}, "run_times": {"this_property": ["HSE06 single point (5 atoms, 75 k-points): 12 s on 16 vCPUs (AMD EPYC).", "HSE06 DFPT permittivity and Born charges with their ground state (5 atoms, 75 k-points, 600-point k-mesh for the field's response in a reduced basis, 2,560-point k-mesh for the sum of the electric susceptibility, 18-point k-mesh for the exact exchange in that response): 6.2 min on 32 vCPUs (AMD EPYC).", "Together these used 3.3 vCPU-hours."]}}